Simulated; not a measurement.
{"formula": "NbCoRhCu", "space_group": "F-43m", "property": "magnetic ordering temperature, exchange couplings and magnons", "method": {"name": "r²SCAN linear response, with a classical Monte Carlo", "program": "The DFT code and UppASD 6.0.2"}, "notes": ["The spins are turned slightly, with all the electrons free to relax, and the energy is mapped on E = −Σ J e·e over pairs of unit vectors, so a positive J favours parallel spins.", "The Curie–Weiss temperature is much rougher than an ordering temperature, and can have the wrong sign where couplings compete.", "A coupling's neighbours are the number of such pairs that an atom of its first site has, on average.", "The remaining notes are on the crystal's structure and ground state.", "r²SCAN puts the magnetic metals Cr, Fe and Co too low in energy beside many of their compounds, so one that has been made can seem unstable, most of all where that element is among its competing phases.", "r²SCAN can give a metal moments that are too large, or that the real one lacks, and can choose the wrong order."], "caution": "Some of these results are doubtful; see the notes after them.", "structure": {"cell": {"a": 6.003}, "sites": [["Nb", "4a", 0, 0, 0], ["Co", "4c", 0.25, 0.25, 0.25], ["Rh", "4d", 0.75, 0.75, 0.75], ["Cu", "4b", 0.5, 0.5, 0.5]], "relaxed_in": "r²SCAN", "starting_structure": "a calculated one from the Alexandria database"}, "values": {"neel_temperature_K": 191, "mean_field_temperature_K": 300, "curie_weiss_temperature_K": -434, "model_keeps_the_order": true, "magnon_bandwidth_meV": 181, "fastest_magnon_speed_km_per_s": 79, "mean_spins_by_hirshfeld_partitioning_μB": {"Co": 1.31}, "chief_couplings": [{"pair": "Co–Co", "distance_Å": 4.24, "neighbours": 12, "spins": "67% opposed", "J_meV": -11.9}, {"pair": "Co–Co", "distance_Å": 6.0, "neighbours": 4, "spins": "parallel", "J_meV": 7.2}, {"pair": "Co–Co", "distance_Å": 6.0, "neighbours": 2, "spins": "parallel", "J_meV": -1.1}, {"pair": "Co–Co", "distance_Å": 9.49, "neighbours": 8, "spins": "parallel", "J_meV": 0.7}, {"pair": "Co–Co", "distance_Å": 9.49, "neighbours": 8, "spins": "opposed", "J_meV": -0.3}, {"pair": "Co–Co", "distance_Å": 9.49, "neighbours": 8, "spins": "opposed", "J_meV": 0.1}, {"pair": "Co–Co", "distance_Å": 12.01, "neighbours": 4, "spins": "parallel", "J_meV": 1.1}, {"pair": "Co–Co", "distance_Å": 12.01, "neighbours": 2, "spins": "parallel", "J_meV": -0.6}]}, "ground_state": {"method": "r²SCAN", "program": "dft", "energy_above_hull_meV_per_atom": 65, "magnetic_order": "antiferromagnetic"}, "notes_on_the_results": {"notes": ["In this calculation it is a metal. The moment on Rh (0.23 μB) counts as induced, and not as a spin. Induced moments are by Hirshfeld's partitioning. The spins of Co are given the atoms' own moments, by Hirshfeld's partitioning, since the DFT code's figure for the moment that turns with each is much smaller, or of the other sign. The magnons depend on that choice, and are rough.", "All of one atom's couplings add up to: Co +87.5 meV. In such a sum each counts as positive where it favours this order. The model fades them out between 12 and 24 Å, and each sum is of the faded ones, though the chief couplings are given whole. Pairs that the crystal's symmetry relates have different couplings in this order, which no Heisenberg model on a rigid lattice would give. One cause may be that the order strains the cell, so that the pairs' lengths differ from those listed by up to 0.20 Å. The couplings are therefore averaged for all but the magnons, and then add up to: Co +77.5 meV. In the model, parallel spins lie 95 meV per spin above this order, with the structure held.", "In the model this order is stable against every small turn, so no spiral, canting or other order lies lower.", "Couplings that oppose this order cancel 42% of those that favour it. The Monte Carlo's figure is sensitive to errors in that share.", "The magnons are from linear spin-wave theory without anisotropy. The higher magnons would be broadened by the electrons' spin flips.", "The response is on a k-mesh of 864 points, with a smearing of 0.1 eV.", "A metal's distant couplings converge slowly. In our test on 142 metals of up to 16 atoms, by the force theorem, a k-mesh 1.5 times as fine, with the couplings faded out by 36 Å, changed the mean-field temperature by a median 1%. It changed those stiffnesses and magnon speeds that we would give as values by a median 3%, and one in ten by over 14%, and it reversed the order's stability against small turns in 9 of the metals.", "The remaining notes are on the crystal's structure and ground state.", "In its magnetic order, a distortion strains the crystal by up to 2.6%, which is averaged out in the structure that is given."]}, "run_times": {"this_property": ["r²SCAN single point (8 atoms, 150 k-points, spin-polarised, light settings): 13 s on 4 vCPUs (Intel Xeon).", "r²SCAN single point with exchange couplings (8 atoms, 864 k-points, spin-polarised): 17 min on 8 vCPUs (Intel Xeon).", "UppASD, classical Heisenberg Monte Carlo temperature scan with the model's ground state and spin waves (2 spins and 1,064 couplings per cell, supercells of some thousands of spins): 7.7 min on 2 vCPUs (AMD EPYC).", "Together these used 2.6 vCPU-hours."]}}